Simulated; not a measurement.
{"step": "SiCl3CH3* → CH3* + SiCl3*", "face": "tetragonal MoSi₂(112)", "about": "Part of a network of reactions for the thermal atomic layer deposition of MoSi2 on itself. The slab was cut from the crystal at rev-vdW-DF2's lattice (a = 3.215, c = 7.867 Å), and is 8.3 Å thick, with its lowest 57% of atoms held and Si outermost. In rev-vdW-DF2 it had the lowest surface energy of 19 endings of 9 low-index faces that aren't polar, each in its smallest cell, at chemical potentials midway between those of the film's equilibria with its two neighbouring solids. In rev-vdW-DF2's tests of this slab with Cl, CO and an adatom, a finer k-mesh than the energies' moved an energy of adsorption by up to 0.02 eV (1.8%), a wider cell (where the site was the same) by 0.03 eV (2.3%), and more held layers by 0.09 eV (7.4%), where the percentages are of those energies' mean size. Its outer atoms shift off their symmetric places, in patterns that lie within 0.02 eV a cell of one another. The film is taken to be this form of the crystal, though it may grow in another, or be amorphous.", "method": "Plane-wave PAW DFT in our DFT code. rev-vdW-DF2 made the structures and vibrations, from starts that learned potentials proposed, and r²SCAN+rVV10, optB88-vdW and RPBE are single points on those structures. optB88-vdW is close kin to rev-vdW-DF2, so their agreement shows little, and RPBE has no dispersion, so it binds large fragments too weakly. A star marks what is adsorbed. Each fragment is alone in its cell on a clean face, where a film that grows is crowded and rough. Energies are electronic, with no zero-point energy unless they say so. The slab is Mo24Si60, with its lowest 48 atoms held, in a cell of 1.24 nm² by 27.5 Å, with a dipole correction. Its k-mesh is 2×2 shifted for structures and 3×3 for energies, which are extrapolated from a Gaussian smearing of 0.2 eV. Each energy had a search for lower electronic states. rev-vdW-DF2's also tested for a magnet, and the other methods have spin only where it found one. Wavenumbers are with the slab held still, so by the reduced mass the stretch of a bond to one of its atoms is too low, by up to about half where that atom is much the lighter. Reactants and products are each at their lowest found, and apart, from runs that aren't among those timed here. For a metal complex that any cycle doses, a whole silane, H2, O2, O3 and N2O, that is only among the forms in which it lands from the gas. Free molecules and solids were relaxed in rev-vdW-DF2 too, in cells and meshes of their own, and each method has one cutoff for them and the slab. Atoms count as bonded within 1.22 times the sum of their covalent radii plus 0.1 Å, and hollows of different stacking aren't told apart.", "search": "The learned potential PET-MAD began 36 scans and 80 guesses with the bonds half made, and refined the lowest. Another learned potential climbed from 32 copies of the lowest tops. DFT tried 3 of the lowest paths, and a lower one may exist. Moves between sites and conformers are taken to be faster than the step. One calculator jumped between all these structures, which is the likely cause of any warning on its trajectory's energy.", "known_errors": ["Against 15 barriers of small molecules on Ru, Rh, Ir and NiAl, derived from measurements (three are those of functionals that match molecular beams, one of them RPBE), the mean absolute error was 0.41 eV (46% of the mean size) in rev-vdW-DF2, 0.50 (55%) in r²SCAN+rVV10, 0.35 (39%) in optB88-vdW and 0.16 (18%) in RPBE. On average rev-vdW-DF2 put the 7 from the gas 0.56 eV (77%) too low, the 5 splittings on the surface 0.29 eV (31%) too low and the 3 recombinations 0.28 eV (22%) too high. In rev-vdW-DF2, 29 differences between them of over 0.2 eV (0.87 on average) were 58% off, and 86% had the right sign. So rev-vdW-DF2 missed our pass mark (0.2 eV and 25%, with differences under 50% off and 85% right in sign). RPBE met it. Trends between faces are barely tested. No measured case had a halogen, a precursor or a large ligand, or was on Mo or a silicide.", "A random 162 steps were searched again on PET-MAD alone, about three times as hard and from another seed. In rev-vdW-DF2 its top was over 0.1 eV lower (about 14% of a typical barrier) in 24, and that much higher in 11. Only 10 of the lower ones were converged saddles that lead to the products, and those were at most 0.5 eV lower.", "As a test of the program alone, VASP made r²SCAN+rVV10 single points on the same structures for 1099 steps of smaller fragments without spin. Its barriers differed from our DFT code's by a mean 0.004 eV (0.6% of their mean size), and by at most 0.03."], "outcome": "The top is a saddle that was converged on DFT's forces, with a negative curvature along its mode. DFT relaxations from its two sides gave the structures before and after it. Those could stop at 0.05 eV/Å, so either may be a shelf and no true minimum.", "top_above_the_reactants_eV": {"r²SCAN+rVV10": 1.83, "optB88-vdW": 1.71, "RPBE": 1.96}, "top_above_the_free_molecule_eV": {"r²SCAN+rVV10": 1.37, "optB88-vdW": 1.16, "RPBE": 2.17, "signs": "agree"}, "reaction_energy_eV": {"rev-vdW-DF2": -1.07, "r²SCAN+rVV10": -1.18, "optB88-vdW": -1.08, "RPBE": -0.99, "range": "0.19 eV, 18% of their mean size (0.11 eV without RPBE)", "signs": "agree"}, "rates": {"about": "By transition-state theory, at kT/h over the highest in free energy of the top and the two sides, with no tunnelling, diffusion or count of equivalent paths. Where two fragments meet, a constant is per site, and is to be multiplied by both coverages. The adsorbate's atoms vibrate harmonically on a rigid slab, with imaginary modes and those under 50 cm⁻¹ raised to that, which understates the entropy of what is loosely bound.", "°C": [200, 300, 400], "forward": {"rev-vdW-DF2_zero_point_change_to_the_top_eV": -0.05, "rev-vdW-DF2_prefactor_over_the_top_at_300_°C_per_s": "6.9e+11", "log10_rate_constant_per_s": {"rev-vdW-DF2": [-5.5, -2.5, -0.3], "r²SCAN+rVV10": [-7.1, -3.8, -1.4], "optB88-vdW": [-5.9, -2.8, -0.6], "RPBE": [-8.5, -5.0, -2.4], "range": [3.0, 2.5, 2.1], "range_without_RPBE": [1.6, 1.3, 1.1]}}, "backward": {"rev-vdW-DF2_zero_point_change_to_the_top_eV": -0.03, "rev-vdW-DF2_prefactor_over_the_top_at_300_°C_per_s": "1.9e+12", "log10_rate_constant_per_s": {"rev-vdW-DF2": [-16.7, -11.6, -8.1], "r²SCAN+rVV10": [-19.5, -13.9, -10.0], "optB88-vdW": [-17.1, -11.9, -8.3], "RPBE": [-18.9, -13.4, -9.6], "range": [2.8, 2.3, 1.9], "range_without_RPBE": [2.8, 2.3, 1.9]}}, "from_the_gas": {"about": "Of an ideal gas that is trapped at every collision, and then either leaves or takes this step, on 15 sites a nm².", "collisions_per_site_and_s_at_10_Pa": [6600.0, 6000.0, 5500.0], "log10_chance_per_collision": {"rev-vdW-DF2": [-17.5, -15.1, -13.3], "r²SCAN+rVV10": [-18.9, -16.2, -14.3], "optB88-vdW": [-16.8, -14.5, -12.8], "RPBE": [-27.5, -23.3, -20.3], "range": [10.7, 8.8, 7.5], "range_without_RPBE": [2.1, 1.7, 1.5]}}}, "in_rev-vdW-DF2": {"apart": {"SiCl3CH3*": "no bond to the slab", "CH3*": "C to 1 Si", "SiCl3*": "Si to 1 Si"}, "along_the_path": {"before": {"eV_against_the_top_on_the_structures_mesh": -1.71, "parting_C1–Si5_Å": 1.85, "bonded": "no bond to the slab"}, "top": {"eV_against_the_top_on_the_structures_mesh": 0.0, "parting_C1–Si5_Å": 2.31, "bonded": "C to 1 Si; Si to 1 Si"}, "after": {"eV_against_the_top_on_the_structures_mesh": -2.72, "parting_C1–Si5_Å": 5.12, "bonded": "C to 1 Si; Si to 1 Si"}}, "at_the_top": {"bonds_to_the_slab_Å": {"C1–Si(s)": [2.43], "Si5–Si(s)": [2.56]}, "own_bonds_Å": {"C1–H2": 1.09, "C1–H3": 1.09, "C1–H4": 1.09, "C1–Si5": 2.31, "Si5–Cl6": 2.12, "Si5–Cl7": 2.13, "Si5–Cl8": 2.12}, "bader_charge_e": -0.37, "bader_charges_e": {"C1": -0.45, "H2": 0.06, "H3": 0.08, "H4": 0.06, "Si5": 2.05, "Cl6": -0.73, "Cl7": -0.71, "Cl8": -0.73}, "work_function_eV": {"clean": 4.58, "with_it": 5.45}, "largest_move_of_a_slab_atom_Å": 0.4, "wavenumbers_cm-1": "485i 23i 30 38 85 108 120 162 175 211 240 293 350 393 443 476 673 813 909 1251 1367 2940 3124 3155", "structure_Å": "C1 0.00 0.00 2.07; H2 0.73 0.24 1.29; H3 -0.07 0.68 2.92; H4 -0.76 -0.78 1.99; Si5 1.43 -1.70 2.70; Cl6 0.85 -3.72 2.97; Cl7 1.03 -1.08 4.69; Cl8 3.54 -1.49 2.80; Si(s) -1.21 0.88 0.16; Si(s) 1.63 -2.12 0.18"}}, "notes": ["SiCl3CH3* is taken as it lands from the gas, with no full bond from its Si to the slab. A form with one may be much lower, and may be the one in which it lands on another face.", "In RPBE the reactant lies above the free molecule at this structure, so that method's rates here mean little."], "run_times": ["a search for a fragment's poses with the learned potential PET-MAD (92 atoms): 495 s on 16 vCPUs (AMD EPYC).", "a search for a step's saddles with the learned potential PET-MAD (92 atoms): 3,491 s on 16 vCPUs (AMD EPYC).", "rev-vdW-DF2 search for a saddle and its ends in our DFT code, with the learned potential PET-MAD choosing the steps, 2 runs (92 atoms): 582 to 1,876 s each on 16 vCPUs (AMD EPYC).", "rev-vdW-DF2 relaxation of a slab in our DFT code (84 atoms): 23 s on 16 vCPUs (AMD EPYC).", "rev-vdW-DF2 single point on a slab in our DFT code, with a search for lower electronic states, 3 runs (84 to 92 atoms): 18 to 253 s each on 16 vCPUs (AMD EPYC).", "r²SCAN+rVV10 single point on a slab in our DFT code, with a search for lower electronic states, 2 runs (84 to 92 atoms): 123 to 145 s each on 16 vCPUs (AMD EPYC).", "optB88-vdW single point on a slab in our DFT code, with a search for lower electronic states, 2 runs (84 to 92 atoms): 34 to 50 s each on 16 vCPUs (AMD EPYC).", "RPBE single point on a slab in our DFT code, with a search for lower electronic states, 2 runs (84 to 92 atoms): 23 to 34 s each on 16 vCPUs (AMD EPYC).", "searches for saddles and their ends with a learned potential, and not DFT (92 atoms): 33 s on one shared H100.", "rev-vdW-DF2 force constants of an adsorbate by finite differences in our DFT code, 2 runs (92 atoms): 458 s each on 16 vCPUs (AMD EPYC)."]}